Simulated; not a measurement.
{"step": "CH3NC(CH3)NCH2* + O* → CH3NC(CH3)NCH* + OH*", "face": "Ru(10-15)", "about": "Part of a network of reactions for the thermal atomic layer deposition of Ru on itself. The slab was cut from the crystal at rev-vdW-DF2's lattice (a = 2.711, c = 4.276 Å), and is 7.2 Å thick, with its lowest 50% of atoms held. It has narrow (0001) terraces, between steps of both close-packed sorts. In rev-vdW-DF2's tests of this slab with Cl, CO and an adatom, a finer k-mesh than the energies' moved an energy of adsorption by up to 0.01 eV (0.6%), a wider cell (where the site was the same) by 0.01 eV (0.6%), and more held layers by 0.13 eV (7.0%), where the percentages are of those energies' mean size.", "method": "Plane-wave PAW DFT in our DFT code. rev-vdW-DF2 made the structures and vibrations, from starts that learned potentials proposed, and r²SCAN+rVV10, optB88-vdW and RPBE are single points on those structures. optB88-vdW is close kin to rev-vdW-DF2, so their agreement shows little, and RPBE has no dispersion, so it binds large fragments too weakly. A star marks what is adsorbed. Each fragment is alone in its cell on a clean face, where a film that grows is crowded and rough. Energies are electronic, with no zero-point energy unless they say so. The slab is Ru80, with its lowest 40 atoms held, in a cell of 1.35 nm² by 25 Å, with a dipole correction. Its k-mesh is 2×2 shifted for structures and 3×3 for energies, which are extrapolated from a Gaussian smearing of 0.2 eV. Each energy had a search for lower electronic states. rev-vdW-DF2's also tested for a magnet, and the other methods have spin only where it found one. Wavenumbers are with the slab held still, so by the reduced mass the stretch of a bond to one of its atoms is too low, by up to about half where that atom is much the lighter. Reactants and products are each at their lowest found, and apart, from runs that aren't among those timed here. Atoms count as bonded within 1.22 times the sum of their covalent radii plus 0.1 Å, and hollows of different stacking aren't told apart.", "search": "The learned potential PET-MAD began 18 scans and 40 guesses with the bonds half made, and refined the lowest, which it also tried at 24 other places. Another learned potential climbed from 32 copies of the lowest tops. DFT tried 3 of the lowest paths, and a lower one may exist. Moves between sites and conformers are taken to be faster than the step. One calculator jumped between all these structures, which is the likely cause of any warning on its trajectory's energy.", "known_errors": ["Against 15 barriers of small molecules on Ru, Rh, Ir and NiAl, derived from measurements (three are those of functionals that match molecular beams, one of them RPBE), the mean absolute error was 0.41 eV (46% of the mean size) in rev-vdW-DF2, 0.50 (55%) in r²SCAN+rVV10, 0.35 (39%) in optB88-vdW and 0.16 (18%) in RPBE. On average rev-vdW-DF2 put the 7 from the gas 0.56 eV (77%) too low, the 5 splittings on the surface 0.29 eV (31%) too low and the 3 recombinations 0.28 eV (22%) too high. In rev-vdW-DF2, 29 differences between them of over 0.2 eV (0.87 on average) were 58% off, and 86% had the right sign. So rev-vdW-DF2 missed our pass mark (0.2 eV and 25%, with differences under 50% off and 85% right in sign). RPBE met it. Trends between faces are barely tested. No measured case had a halogen, a precursor or a large ligand, or was on Mo or a silicide.", "A random 162 steps were searched again on PET-MAD alone, about three times as hard and from another seed. In rev-vdW-DF2 its top was over 0.1 eV lower (about 14% of a typical barrier) in 24, and that much higher in 11. Only 10 of the lower ones were converged saddles that lead to the products, and those were at most 0.5 eV lower.", "As a test of the program alone, VASP made r²SCAN+rVV10 single points on the same structures for 1099 steps of smaller fragments without spin. Its barriers differed from our DFT code's by a mean 0.004 eV (0.6% of their mean size), and by at most 0.03."], "outcome": "The top is a saddle that was converged on DFT's forces, with a negative curvature along its mode. DFT relaxations from its two sides gave the structures before and after it. Those could stop at 0.05 eV/Å, so either may be a shelf and no true minimum.", "top_above_the_reactants_eV": {"rev-vdW-DF2": 1.71, "r²SCAN+rVV10": 1.82, "optB88-vdW": 1.74, "RPBE": 1.97, "range": "0.26 eV, 14% of their mean size (0.11 eV without RPBE)"}, "reaction_energy_eV": {"rev-vdW-DF2": 0.34, "r²SCAN+rVV10": 0.34, "optB88-vdW": 0.41, "RPBE": 0.74, "range": "0.40 eV, 87% of their mean size (0.07 eV without RPBE)", "signs": "agree"}, "rates": {"about": "By transition-state theory, at kT/h over the highest in free energy of the top and the two sides, with no tunnelling, diffusion or count of equivalent paths. Where two fragments meet, a constant is per site, and is to be multiplied by both coverages. The adsorbate's atoms vibrate harmonically on a rigid slab, with imaginary modes and those under 50 cm⁻¹ raised to that, which understates the entropy of what is loosely bound.", "°C": [200, 300, 400], "forward": {"rev-vdW-DF2_zero_point_change_to_the_top_eV": -0.17, "rev-vdW-DF2_prefactor_over_the_top_at_300_°C_per_s": "4.8e+12", "log10_rate_constant_per_s": {"rev-vdW-DF2": [-3.8, -0.8, 1.2], "r²SCAN+rVV10": [-4.9, -1.8, 0.4], "optB88-vdW": [-4.0, -1.1, 1.0], "RPBE": [-6.5, -3.1, -0.7], "range": [2.7, 2.3, 1.9], "range_without_RPBE": [1.1, 1.0, 0.8]}}, "backward": {"rev-vdW-DF2_zero_point_change_to_the_top_eV": -0.16, "rev-vdW-DF2_prefactor_over_the_top_at_300_°C_per_s": "6.1e+12", "log10_rate_constant_per_s": {"rev-vdW-DF2": [-0.2, 2.1, 3.7], "r²SCAN+rVV10": [-1.4, 1.1, 2.9], "optB88-vdW": [0.4, 2.6, 4.1], "RPBE": [1.4, 3.5, 4.9], "range": [2.8, 2.4, 2.0], "range_without_RPBE": [1.8, 1.5, 1.2]}}}, "in_rev-vdW-DF2": {"apart": {"CH3NC(CH3)NCH2*": "C to 1 Ru; N to 1 Ru (×2)", "O*": "O to 2 Ru", "CH3NC(CH3)NCH*": "C to 2 Ru; N to 2 Ru; N to 1 Ru", "OH*": "O to 2 Ru"}, "along_the_path": {"before": {"eV_against_the_top_on_the_structures_mesh": -0.95, "parting_C1–H2_Å": 1.1, "forming_H2–O15_Å": 2.31, "bonded": "C to 1 Ru; N to 1 Ru (×2); O to 3 Ru"}, "top": {"eV_against_the_top_on_the_structures_mesh": 0.0, "parting_C1–H2_Å": 1.49, "forming_H2–O15_Å": 1.18, "bonded": "C to 1 Ru; N to 1 Ru (×2); O to 3 Ru"}, "after": {"eV_against_the_top_on_the_structures_mesh": -0.23, "parting_C1–H2_Å": 2.35, "forming_H2–O15_Å": 0.99, "bonded": "C to 2 Ru; N to 1 Ru (×2); O to 3 Ru"}}, "at_the_top": {"bonds_to_the_slab_Å": {"C1–Ru(s)": [2.1], "N4–Ru(s)": [1.95], "N10–Ru(s)": [2.09], "O15–Ru(s)": [2.08, 2.13, 2.28]}, "own_bonds_Å": {"C1–N4": 1.4, "N4–C5": 1.35, "C5–C6": 1.5, "C5–N10": 1.34, "N10–C11": 1.47, "H2–O15": 1.18}, "bader_charge_e": -1.2, "bader_charges_e": {"C1": 0.05, "N4": -1.18, "C5": 1.01, "C6": 0.02, "N10": -1.06, "C11": 0.32, "O15": -0.97}, "work_function_eV": {"clean": 4.87, "with_it": 4.17}, "d_band_centre_of_the_bonded_atoms_when_clean_eV": -1.43, "largest_move_of_a_slab_atom_Å": 0.15, "wavenumbers_cm-1": "1258i 45 97 119 119 142 184 199 261 285 295 310 348 407 442 509 523 542 629 670 827 945 998 1024 1041 1063 1105 1117 1166 1206 1341 1360 1380 1398 1411 1424 1431 1445 2891 2896 2945 2955 2975 2996 3049", "structure_Å": "C1 0.00 0.00 1.49; H2 -1.33 0.46 1.00; H3 0.14 0.38 2.52; N4 0.11 -1.38 1.35; C5 -0.22 -2.47 2.07; C6 -1.18 -2.33 3.21; H7 -1.50 -1.29 3.30; H8 -0.72 -2.64 4.17; H9 -2.06 -2.96 3.05; N10 0.27 -3.66 1.67; C11 -0.18 -4.84 2.41; H12 0.40 -5.71 2.07; H13 -0.03 -4.73 3.50; H14 -1.24 -5.05 2.21; O15 -2.34 0.72 0.44; Ru(s) 0.84 1.17 -0.04; Ru(s) 1.30 -1.44 -0.19; Ru(s) 1.36 -4.09 -0.06; Ru(s) -1.42 0.99 -1.46; Ru(s) -3.74 2.08 -0.72; Ru(s) -3.45 -0.59 -0.72"}}, "run_times": ["a search for a fragment's poses with the learned potential PET-MAD (94 atoms): 894 s on 16 vCPUs (AMD EPYC).", "a search for a step's saddles with the learned potential PET-MAD (95 atoms): 1,711 s on 16 vCPUs (AMD EPYC).", "rev-vdW-DF2 search for a saddle and its ends in our DFT code, with the learned potential PET-MAD choosing the steps (95 atoms): 1,607 s on 16 vCPUs (Intel Xeon).", "rev-vdW-DF2 relaxation of a slab in our DFT code (80 atoms): 45 s on 16 vCPUs (AMD EPYC).", "rev-vdW-DF2 single point on a slab in our DFT code, with a search for lower electronic states, 3 runs (80 to 95 atoms): 31 to 437 s each on 16 vCPUs (AMD EPYC).", "r²SCAN+rVV10 single point on a slab in our DFT code, with a search for lower electronic states, 2 runs (80 to 95 atoms): 170 to 258 s each on 16 vCPUs (AMD EPYC).", "optB88-vdW single point on a slab in our DFT code, with a search for lower electronic states, 2 runs (80 to 95 atoms): 45 to 84 s each on 16 vCPUs (AMD EPYC, Intel Xeon).", "RPBE single point on a slab in our DFT code, with a search for lower electronic states, 2 runs (80 to 95 atoms): 39 to 80 s each on 16 vCPUs (AMD EPYC, Intel Xeon).", "searches for saddles and their ends with a learned potential, and not DFT (95 atoms): 22 s on one shared H100.", "rev-vdW-DF2 force constants of an adsorbate by finite differences in our DFT code, 3 runs (95 atoms): 1,049 to 1,605 s each on 16 vCPUs (AMD EPYC, Intel Xeon)."]}